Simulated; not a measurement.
{"formula": "B4C", "space_group": "R-3m", "property": "relaxed structure and ground state", "method": {"name": "revPBE+D3", "program": "dft", "in_general": "The crystal is relaxed with density functional theory in a plane-wave PAW code, using revPBE+D3, with spin. That is revPBE, a GGA functional, with the D3(BJ) correction for dispersion forces. DFT starts from a learned potential's guess (PET-MAD or PET-OMat) where that lies near the starting structure, and from the starting structure too where the guess goes far. A few collinear magnetic orders are tried wherever a moment survives, and the relaxation keeps the starting symmetry unless such an order lowers it. All this is at 0 K, for perfectly ordered crystals, without zero-point energy, spin–orbit coupling or a Hubbard U.", "caveats": ["This is the ideal B₁₂(CCC) structure that was first published. Real boron carbide has mostly B₁₁C icosahedra and C–B–C chains, and a model of that is calculated apart."]}, "structure": {"cell": {"a": 5.598, "c": 12.007}, "sites": [["B", "18h", 0.108, 0.892, 0.3858], ["B", "18h", 0.1655, 0.8345, 0.1406], ["C", "3a", 0, 0, 0], ["C", "6c", 0, 0, 0.1109]], "relaxed_in": "revPBE+D3", "starting_structure": "a calculated one from the Materials Project", "before_relaxation": {"space_group": "R-3m", "cell": {"a": 5.634, "c": 12.077}, "sites": [["B", "18h", 0.108, 0.892, 0.3861], ["B", "18h", 0.1659, 0.8341, 0.1405], ["C", "3a", 0, 0, 0], ["C", "6c", 0, 0, 0.1099]]}}, "values": {"volume_Å3_per_atom": 7.24, "density_g_per_cm3": 2.53, "formation_energy_eV_per_atom": -0.028, "band_gap_eV": 1.51, "least_direct_gap_eV": 1.54, "magnetic_order": "none"}, "notes_on_the_results": {"notes": ["Relaxed B₄C: space group R-3m, 15 atoms in the primitive cell, 7.24 Å³ per atom, 2.53 g/cm³", "Neighbours: B1 has 6 B (1 at 1.70, 3 at 1.78 and 2 at 1.81 Å). B2 has 1 C at 1.64 Å and 5 B (2 at 1.74 and 3 at 1.78 Å). C1 has 2 C at 1.33 Å (180° apart). C2 has 1 C at 1.33 Å and 3 B at 1.64 Å.", "Formation energy: −0.028 eV per atom, from α-rhombohedral B (space group R-3m) and graphite (space group P6_3/mmc).", "Magnetism: no moments survive from a start with parallel spins.", "Band gap (revPBE+D3): 1.51 eV, indirect, from a point near k = (0.33, 0, 0.29) to a point near k = (0.53, 0, 0.24). At their nearest, the two edges' k-points lie 0.26 Å⁻¹ apart. The least direct gap is 1.54 eV, at the zone-boundary point k = (0.5, 0, 0.5). Here k is in the reciprocal axes of the conventional cell."]}, "run_times": {"this_calculation": ["The learned potential PET-MAD, first guess at the structure, which DFT may not use (15 atoms): 11 s on 4 vCPUs (AMD EPYC).", "revPBE+D3 single point, 2 runs (15 atoms): 3 s (80 k-points, spin-polarised) and 4 s (7×7×7 k-mesh) on 4 vCPUs (Intel Xeon).", "revPBE+D3 relaxation (15 atoms, 80 k-points, 6 steps): 14 s on 4 vCPUs (Intel Xeon).", "revPBE+D3 single point with band energies, 3 runs (15 atoms, 80 k-points): from 4 s (bands at 17 k-points) to 5 s (bands at 67 k-points) on 4 vCPUs (Intel Xeon), summing to 13 s.", "s-dftd3, D3 dispersion energies at several volumes (15 atoms): 1 s on 4 vCPUs (AMD EPYC).", "Together these used 3.1 vCPU-minutes."]}}